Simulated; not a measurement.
{"formula": "Au", "space_group": "Fm-3m", "property": "the elastic constants, and the bulk, shear and Young's moduli", "method": {"name": "small strains, starting from the crystal as relaxed in vdW-DF-cx", "program": "VASP 6.6.1", "run_in": "vdW-DF-cx", "as_run": ["VASP strained the relaxed crystal, in vdW-DF-cx."], "in_general": "The cell is strained slightly along each independent direction, its atoms are relaxed, and the elastic constants are read from the stresses, in the ground state's own method and magnetic order. The moduli are Hill's means for a dense polycrystal at 0 K. They say how a perfect crystal gives at first, and nothing of when it yields or breaks. Our DFT code, VASP or ABINIT gives the forces and stresses, and our own scripts fit the constants to them. Outside our DFT code they also relax the atoms, and they correct VASP's stress for its cutoff."}, "notes": ["VASP strained the relaxed crystal, in vdW-DF-cx."], "structure": {"cell": {"a": 4.094}, "sites": [["Au", "4a", 0, 0, 0]], "relaxed_in": "vdW-DF-cx", "starting_structure": "a measured one from the Crystallography Open Database"}, "values": {"bulk_modulus_in_GPa": 169, "shear_modulus_in_GPa": 24, "Young's_modulus_in_GPa": 68}, "notes_on_the_results": {"notes": ["Elastic constants in GPa (atoms relaxed under strains of about 2%): C₁₁ = 186, C₁₂ = 161, C₄₄ = 35.5.", "A polycrystal, by Hill's mean: bulk modulus 169 GPa, shear modulus 23.7 GPa, Young's modulus 67.8 GPa, Poisson's ratio 0.43."]}, "run_times": {"this_calculation": ["The learned potential PET-OMat, finite-difference Hessian to precondition DFT's relaxation, 2 runs (1 atom): 1 s each on 4 vCPUs (AMD EPYC).", "VASP, vdW-DF-cx relaxation in a fixed cell for the elastic constants, 2 runs (1 atom, 28×28×28 k-mesh, 1 step): 81 s to 2.1 min each on 16 vCPUs.", "Together these used 55 vCPU-minutes."]}}